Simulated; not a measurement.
{"formula": "Cu2ZnO4", "space_group": "I4_1/amd", "property": "elastic stiffness", "method": {"name": "r²SCAN, from the stresses under strains of about 1% with the atoms relaxed, at 0 K", "program": "dft", "known_error": "In our tests of r²SCAN on semiconductors and insulators without moments, the bulk modulus was typically 6% from the measured one (167 crystals), and the shear modulus 4%, mostly too high (57)."}, "notes": ["The constants are the independent ones, in Voigt's notation, with x along a and y in the plane of a and b.", "The first three moduli are a polycrystal's, as Hill's means of Reuss's and Voigt's bounds, and they give the sound speeds and the Debye temperature. The hydrostatic bulk modulus is a single crystal's, in the limit of zero pressure. The minimum conductivity is Cahill's estimate of what vibrations alone would carry in the same solid fully disordered, at high temperature, and isn't the crystal's.", "An elastically stable crystal can still have unstable vibrations.", "The remaining notes are on the crystal's structure and ground state.", "The gap of an oxide of Zn, Cd, In or tetravalent Sn in r²SCAN is often half the real one."], "caution": "Some of these results are doubtful; see the notes after them.", "values": {"bulk_modulus_GPa": 96.3, "shear_modulus_GPa": 39.9, "young_modulus_GPa": 105, "poisson_ratio": 0.32, "elastically_stable": true, "elastic_constants_GPa": {"C11": 274, "C12": 69.4, "C13": 57.5, "C33": 87.3, "C44": 33.2, "C66": 18.6}, "density_g_per_cm3": 5.57, "hydrostatic_bulk_modulus_GPa": 81.1, "bulk_modulus_bounds_GPa": [81.1, 112], "shear_modulus_bounds_GPa": [32.8, 47.0], "universal_anisotropy_index": 2.5, "bulk_over_shear_modulus": 2.41, "young_moduli_along_x_y_z_GPa": [232, 232, 68.0], "linear_compressibilities_along_x_y_z_per_TPa": [1.28, 1.28, 9.77], "longitudinal_sound_speed_km_per_s": 5.18, "transverse_sound_speed_km_per_s": 2.68, "mean_sound_speed_km_per_s": 3.0, "debye_temperature_K": 402, "minimum_lattice_thermal_conductivity_W_per_m_K": 1.2}, "structure": {"origin_choice": 2, "cell": {"a": 5.405, "c": 10.469}, "sites": [["Cu", "8c", 0, 0, 0], ["Zn", "4b", 0, 0.25, 0.375], ["O", "16h", 0, 0.0223, 0.7486]], "relaxed_in": "r²SCAN", "starting_structure": "a calculated one from the Materials Project"}, "ground_state": {"method": "r²SCAN", "program": "dft", "energy_above_hull_meV_per_atom": 36, "magnetic_order": "none"}, "notes_on_the_results": {"notes": ["The crystal is so anisotropic that its polycrystal's moduli are only a rough guide.", "The remaining notes are on the crystal's structure and ground state.", "The crystal lies 36 meV per atom above another structure of this formula, one from the Materials Project in space group Fd-3m."]}, "run_times": {"this_property": ["r²SCAN relaxation in a fixed cell for the elastic constants (14 atoms, 392 k-points, 4 steps): 4 s on one H100 GPU.", "r²SCAN relaxation in a fixed cell for the elastic constants, 2 runs (14 atoms, 392 k-points): 7 s (1 step) and 20 s (4 steps) on 16 vCPUs.", "r²SCAN relaxation in a fixed cell for the elastic constants, 2 runs (14 atoms, 392 k-points, 4 steps): 28 to 34 s each on 4 vCPUs.", "Together these used 11 vCPU-minutes and 4 s of an H100."]}}